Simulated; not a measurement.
{"formula": "HfRhGa4", "space_group": "Cmcm", "property": "plasma frequency and Fermi velocity", "method": {"name": "r²SCAN", "program": "The DFT code and BoltzTraP2 26.3.1", "known_error": "In our tests on 28 metals, its plasma frequencies missed the measured ones by 13% in the median and were mostly too high, most of all in the magnets Fe and FeSn, at 1.7 and 2.6 times the measured."}, "notes": ["BoltzTraP2 interpolated the bands from 1265 irreducible k-points. The sums over the Fermi surface are at 300 K, without spin–orbit coupling. The plasma frequency is Drude's, unscreened. All electrons are taken to have one mean free path λ, which isn't calculated. Correlations that make electrons heavier are left out."], "values": {"plasma_frequency_eV": 4.04, "rms_fermi_velocity_1e5_m_per_s": 6.08, "resistivity_times_mean_free_path_1e-16_ohm_m2": 19.4, "lowest_plasma_frequency_eV": 3.07, "highest_plasma_frequency_eV": 5.05, "resistivity_times_mean_free_path_along_best_axis_1e-16_ohm_m2": 13.0, "resistivity_times_mean_free_path_along_worst_axis_1e-16_ohm_m2": 30.3}, "structure": {"cell": {"a": 4.078, "b": 14.841, "c": 6.532}, "sites": [["Hf", "4c", 0, 0.3735, 0.25], ["Rh", "4c", 0, 0.7203, 0.25], ["Ga", "4a", 0, 0, 0], ["Ga", "4c", 0, 0.557, 0.25], ["Ga", "8f", 0, 0.1763, 0.0454]], "relaxed_in": "r²SCAN", "starting_structure": "a calculated one from the Alexandria database"}, "ground_state": {"method": "r²SCAN", "program": "dft", "energy_above_hull_meV_per_atom": 103, "magnetic_order": "none"}, "notes_on_the_results": {"notes": ["The plasma frequency is 5.05 eV along a, 3.73 along c and 3.07 along b, with a root mean square of 4.04. On their own k-mesh, these sums have 0.28 states per eV and atom at the Fermi level.", "The resistivity times λ is 13.0 × 10⁻¹⁶ Ω m² along a, 22.1 along c and 30.3 along b, with a harmonic mean of 19.4."]}, "run_times": {"this_property": ["r²SCAN single point with band energies, 7 runs (12 atoms, 240 k-points): from 14 s (bands at 201 k-points) to 51 s (bands at 1,265 k-points) on 16 vCPUs (Intel Xeon), summing to 3.3 min.", "BoltzTraP2, band interpolation and Boltzmann transport, 4 runs (12 atoms, 6 bands): from 4 s (83 irreducible k-points) to 13 s (1,265 irreducible k-points) on 4 vCPUs (Intel Xeon), summing to 30 s.", "Together these used 55 vCPU-minutes."]}}